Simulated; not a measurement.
{"formula": "CmAsO4", "space_group": "I4_1/a", "property": "refractive index and optical absorption", "method": {"name": "r²SCAN by independent particles, moved to HSE06's gap, without excitons, local fields, phonons or spin–orbit coupling", "program": "dft", "known_error": "We have no test on magnets, and in our tests on 54 other crystals with direct gaps over 1.2 eV, it missed the refractive index measured below the gap by 3% on average."}, "notes": ["In a magnet one shift for all transitions is crude, and those within an ion's own shell, which colour many such crystals, are missing. If p, d or f levels of Cm form a band edge, spin–orbit coupling mixes them, which can shrink the spread between polarisations. r²SCAN misplaces the f levels of Cm, so the transitions from or to them are unreliable.", "Spin–orbit coupling, which is left out, narrows the band gap by an estimated 0.61 eV, and may move the onsets by as much.", "The onsets share the error of HSE06's gap. We have no test on such magnets, and in our tests on four magnetic dioxides of actinides HSE06 missed the measured gap by 0.3 eV on average.", "The remaining notes are on the crystal's structure and ground state.", "Nearly all the compounds of Cm from which the hull is built are copies of like elements' compounds, so a missing competing phase is likelier than usual.", "The gap in r²SCAN is typically 20 to 30% too narrow, by our tests.", "With spin–orbit coupling a gap in r²SCAN is usually too narrow, so it needn't be nearer the real one than the gap without.", "r²SCAN can choose the wrong magnetic order, or give one to a crystal that really has none."], "structure": {"origin_choice": 2, "cell": {"a": 5.104, "c": 11.563}, "sites": [["Cm", "4a", 0, 0.25, 0.125], ["As", "4b", 0, 0.25, 0.625], ["O", "16f", 0.1377, 0.0036, 0.7026]], "relaxed_in": "r²SCAN", "starting_structure": "a guess, made by putting other elements into another crystal's structure, with its cell estimated from like compounds, by learned potentials and a fit to DFT's volumes"}, "values": {"refractive_index_at_long_wavelengths": 1.94, "electronic_permittivity": 3.75, "refractive_index_at_589_nm": 1.96, "refractive_index_at_589_nm_by_polarisation": {"across c": 1.97, "along c": 1.95}, "birefringence_at_long_wavelengths": 0.019, "birefringence_at_589_nm": 0.02, "abbe_number": 50, "onset_of_direct_absorption_at_1_per_μm_eV": 5.66, "onset_above_band_gap_eV": 0.12, "onset_of_direct_absorption_at_10_per_μm_eV": 5.99, "direct_absorption_at_589_nm_per_μm": 0, "efficiency_of_an_ideal_solar_cell_0.5_μm_thick_by_direct_absorption_percent": 0.0}, "ground_state": {"method": "r²SCAN", "program": "dft", "energy_above_hull_meV_per_atom": 0, "magnetic_order": "antiferromagnetic"}, "notes_on_the_results": {"notes": ["Every transition is moved up by 1.43 eV, which makes the least direct gap 5.59 eV, as in HSE06. The band gap in HSE06 is 5.54 eV, and without phonons nothing is absorbed between the two.", "The transition across r²SCAN's least direct gap, at Γ, is allowed: its Kane energy 2|p|²/m is 1.26 eV, as a mean over polarisations (1.9 across c and 0.00 along c). That is summed over the 2 transitions within about 0.03 eV of the lowest.", "Some polarisation reaches 1 per μm at 5.62 eV, and at 5.85 eV all of them do, a spread of 0.23 eV. By axis, it is first reached at 5.62 eV across c and 5.85 eV along c.", "Up to 13 eV, the mean ε₂, smoothed by 0.1 eV, has peaks of 3.3 at 8.2 eV, 4.1 at 9.5 eV and 5.4 at 11.7 eV."]}, "run_times": {"this_property": ["HSE06 single point with band energies (12 atoms, 32 k-points, bands at 5 k-points, spin-polarised): 1.9 min on 16 vCPUs (Intel Xeon).", "r²SCAN single point with independent-particle optics, 2 runs (12 atoms, 256 k-points, spin-polarised): 3.0 min (1 k-point for the optics, 45 empty bands) and 19 min (59 empty bands, k·p interpolation between the k-points) on 4 vCPUs (Intel Xeon).", "Together these used 2.0 vCPU-hours."]}}